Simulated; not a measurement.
{"formula": "AgCu(BF4)2", "space_group": "P-3m1", "property": "phonon spectrum", "method": {"name": "harmonic phonons by finite displacements in r²SCAN", "program": "Our DFT code for the forces and phonopy 4.13 for the interpolation, with our own scripts for the force constants and sums", "known_error": "In our tests of r²SCAN, 11 of 136 crystals with a measured structure had an imaginary mode, and in 7 crystals whose lowest mode was at 20i to 73i cm⁻¹, VASP's lay within 9 cm⁻¹ of it."}, "notes": ["The force constants are from frozen waves at 4 distinct wavevectors, on a superlattice that is at least 10 Å across.", "The LO–TO splitting is from Born charges and ε∞ found by perturbation theory in our DFT code with r²SCAN.", "The optical frequencies at Γ are without the shift of the longitudinal modes.", "The zone's boundary is listed only where a wave doubles the cell.", "The dispersion's lines are in the reciprocal axes of the conventional cell, and run from Γ up to the wave that doubles the primitive cell. A point with * is interpolated, which is least sure for the lowest branches, and can make a real mode imaginary. At ζ = 0 the longitudinal modes have their shift for that direction.", "A negative frequency is an imaginary one.", "The remaining notes are on the crystal's structure and ground state.", "r²SCAN puts Cu's and Ag's filled d levels too high, so such a compound's gap is typically 1 to 2 eV too narrow, and can close."], "caution": "Some of these results are doubtful; see the notes after them.", "values": {"has_imaginary_modes": true, "most_imaginary_frequency_cm-1": -42, "most_imaginary_at": "Γ", "highest_frequency_cm-1": 1156, "optical_frequencies_at_gamma_cm-1": [-42, -39, -36, -36, 64, 64, 87, 87, 94, 94, 95, 95, 131, 154, 166, 345, 345, 347, 347, 513, 514, 514, 517, 519, 519, 778, 782, 984, 984, 996, 996, 1083, 1127], "highest_longitudinal_frequency_at_gamma_cm-1": 1156, "frequencies_at_zone_boundary_cm-1": {"A": [-41, -40, -24, -24, -16, -16, 37, 37, 64, 64, 83, 83, 92, 92, 125, 125, 171, 204, 345, 345, 347, 347, 511, 511, 517, 517, 522, 522, 780, 782, 985, 985, 995, 995, 1128, 1156], "M": [-34, -15, 18, 34, 40, 40, 56, 60, 84, 91, 100, 106, 120, 121, 130, 142, 143, 166, 337, 346, 347, 358, 508, 509, 510, 521, 527, 532, 768, 773, 982, 1001, 1022, 1082, 1099, 1115], "L": [-32, -15, 34, 45, 56, 57, 58, 75, 85, 89, 94, 102, 107, 109, 129, 139, 147, 161, 339, 344, 348, 359, 508, 509, 513, 516, 529, 530, 769, 772, 986, 997, 1043, 1050, 1096, 1119]}, "dispersion_cm-1": {"(ζ, 0, 0)": {"ζ = 0": [-42, -39, -36, -36, 0, 0, 0, 63, 63, 87, 94, 94, 95, 95, 131, 145, 154, 166, 345, 345, 347, 347, 513, 514, 514, 517, 519, 519, 778, 782, 984, 984, 996, 1083, 1119, 1127], "ζ = 1/4*": [-35, -20, -17, 11, 24, 32, 53, 65, 78, 79, 90, 98, 109, 117, 133, 141, 145, 164, 341, 345, 347, 354, 509, 510, 514, 519, 521, 527, 773, 777, 980, 1001, 1003, 1083, 1111, 1119], "ζ = 1/2": [-34, -15, 18, 34, 40, 40, 56, 60, 84, 91, 100, 106, 120, 121, 130, 142, 143, 166, 337, 346, 347, 358, 508, 509, 510, 521, 527, 532, 768, 773, 982, 1001, 1022, 1082, 1099, 1115]}, "(ζ, ζ, 0)": {"ζ = 0": [-42, -39, -36, -36, 0, 0, 0, 63, 63, 87, 94, 94, 95, 95, 131, 145, 154, 166, 345, 345, 347, 347, 513, 514, 514, 517, 519, 519, 778, 782, 984, 984, 996, 1083, 1119, 1127], "ζ = 1/3*": [-19, -19, 19, 59, 59, 66, 68, 68, 80, 80, 112, 112, 117, 119, 119, 132, 143, 159, 343, 343, 343, 359, 508, 508, 519, 519, 521, 530, 769, 769, 1003, 1019, 1019, 1088, 1088, 1089], "ζ = 1/2": [-34, -15, 18, 34, 40, 40, 56, 60, 84, 91, 100, 106, 120, 121, 130, 142, 143, 166, 337, 346, 347, 358, 508, 509, 510, 521, 527, 532, 768, 773, 982, 1001, 1022, 1082, 1099, 1115]}, "(0, 0, ζ)": {"ζ = 0": [-42, -39, -36, -36, 0, 0, 0, 63, 63, 87, 87, 94, 94, 95, 95, 137, 154, 205, 345, 345, 347, 347, 514, 514, 517, 518, 519, 519, 780, 782, 984, 984, 996, 996, 1127, 1156], "ζ = 1/4*": [-42, -40, -32, -32, -12, -12, 43, 60, 60, 64, 64, 92, 92, 116, 116, 117, 165, 204, 345, 345, 347, 347, 512, 512, 517, 517, 521, 521, 780, 782, 984, 984, 995, 995, 1127, 1156], "ζ = 1/2": [-41, -40, -24, -24, -16, -16, 37, 37, 64, 64, 83, 83, 92, 92, 125, 125, 171, 204, 345, 345, 347, 347, 511, 511, 517, 517, 522, 522, 780, 782, 985, 985, 995, 995, 1128, 1156]}}, "density_of_states": {"bin_width_cm-1": 100, "percent_of_modes": [26, 19, 0, 11, 0, 17, 0, 6, 0, 4, 8, 4], "percent_imaginary": 5.1}, "mean_frequency_cm-1": null, "zero_point_energy_meV_per_atom": null, "vibrational_entropy_J_per_K_mol_atoms": null, "isochoric_heat_capacity_J_per_K_mol_atoms": null}, "structure": {"cell": {"a": 5.101, "c": 7.027}, "sites": [["Ag", "1a", 0, 0, 0], ["Cu", "1b", 0, 0, 0.5], ["B", "2d", "1/3", "2/3", 0.2135], ["F", "2d", "1/3", "2/3", 0.0163], ["F", "6i", 0.1833, 0.8167, 0.2811]], "relaxed_in": "r²SCAN", "starting_structure": "a calculated one from the Alexandria database"}, "ground_state": {"method": "r²SCAN", "program": "our DFT code", "energy_above_hull_meV_per_atom": 65, "magnetic_order": "none"}, "notes_on_the_results": {"notes": ["There are imaginary modes at 4 of the 4 wavevectors that were calculated. The lowest calculated mode is 42i cm⁻¹ at Γ. It has 100% of its kinetic energy on F, and moves the atoms mostly perpendicular to c. F moves furthest. So the crystal would distort at 0 K, unless zero-point motion prevents it. Heat can make such a structure stable, which harmonic phonons can't show.", "The sums over the modes don't count as values, since they need every mode to be real. With every imaginary mode, which is 5.1% of all, taken as a real one of the same size, the sums over the zone give a mean frequency of 383 cm⁻¹, a zero-point energy of 71.2 meV per atom, and at 298 K an entropy of 30.3 and a heat capacity of 18.2 J/(K·mol of atoms). The lowest gap in the spectrum runs from 205 to 337 cm⁻¹."]}, "run_times": {"this_property": ["Our DFT code, r²SCAN single point, 13 runs (12 atoms, 144 k-points): 8 to 19 s each on 4 vCPUs (AMD EPYC), summing to 3.4 min.", "Our DFT code, r²SCAN single point, 29 runs (24 atoms, 72 k-points): 9 to 22 s each on 16 vCPUs, summing to 6.2 min.", "Our DFT code, r²SCAN DFPT permittivity and Born charges with their ground state (12 atoms, 144 k-points, further k-points of its own for the field's response): 23 s on 16 vCPUs (AMD EPYC).", "phonopy, phonon spectrum and thermal properties from given force constants (12 atoms): 9 s on 4 vCPUs (Intel Xeon).", "phonopy, phonon density of states from given force constants (12 atoms): 4 s on 4 vCPUs (Intel Xeon).", "phonopy, phonon dispersion from given force constants (12 atoms): 2 s on 4 vCPUs (Intel Xeon).", "Together these used 2.0 vCPU-hours."]}}